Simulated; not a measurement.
{"material": "P4/mmm TiAlN₂(001) [rock salt (100)] on P6₃/mmc ZrNi₃(10-10)", "family": "joints between two conductors", "design": {"substrate": "ZrNi3", "film": "TiAlN2", "fit": 1}, "method": "One abrupt interface between two stoichiometric slabs in vacuum, at 0 K, with the film strained to the substrate. Indices are on the axes of each space group's standard setting. Each crystal was relaxed beforehand in r²SCAN+rVV10 in VASP. The learned potential PET-MAD ranked its faces and endings, and with D3 chose the arrangement, and but for magnetic metals and some other magnets set the film's thinning and inner displacements and each slab's far face, which DFT holds as they are. r²SCAN+rVV10 in our DFT code (PAW, 480 eV, dipole correction) relaxed up to 6 Å on each side of the interface, and the same atoms of each slab alone, for up to three pairs of endings. The values are those of the pair with the highest work of separation less the cost of its two cuts, which is the potential's less what the bare slabs gain in DFT.", "check_against_measurements": {"summary": "The works were compared with published values for 30 pairs. The 6 pairs of solid elements, whose values rest on estimated surface energies, were 0.27 J/m² off (root mean square), but the 24 of a metal on a carbide, nitride or boride, mostly measured as liquid drops and then raised by 28% (the median by which the solid metals' calculated surface energies exceed their liquids' measured surface tensions), were 1.3 J/m² too high on average, and their differences hardly beat predicting none (1.15 against 1.26 J/m²). The work functions of 41 faces, nearly all of elements, were 0.31 eV off, and 0.11 eV too low on average. Works between other compounds, and the distance, are unchecked. About a fifth of the library was added after this comparison: most of its magnets, ordered alloys and semimetals, every crystal of over 24 atoms, and those with Pr, Nd or a noble gas.", "properties": {"work of separation": {"bar": "missed, with an error in a change of 1.18 J/m², against a bar of 0.45 and 1.44 for predicting no change", "least_change_taken_as_resolved": "1.45 J/m²"}, "contact potential": {"bar": "missed, with an error in a change of 0.41 eV, against a bar of 0.30 and 0.82 for predicting no change", "least_change_taken_as_resolved": "0.45 eV"}}}, "warnings": ["Under this face, TiAlN₂'s ordered cell has planes with unlike shares of Al and Ti, where a random alloy's are alike. So its bare levels and the values belong to this ordering and ending, and needn't be the alloy's.", "TiAlN₂ is a small ordered cell, which stands for a crystal whose mixed atoms are usually disordered.", "Nothing tests how far the two crystals would react in time, or whether this interface could be grown. Other faces, endings or oxygen contents can give very different values."], "substrate": {"formula": "ZrNi3", "space_group": "P6_3/mmc", "lattice_lengths_A": [5.248, 5.248, 4.263], "face": "(10-10)", "cells_in_the_ending": 1, "outer_planes_before_relaxing": "Ni₂, ZrNi at 0.8 Å, ZrNi at 2.4 Å", "on_the_relaxed_bare_face": "each element's outermost atom lies at a depth of 0.0 Å for Ni and 0.8 Å for Zr", "bare_work_function_eV": 4.91}, "film": {"formula": "TiAlN2", "space_group": "P4/mmm", "lattice_lengths_A": [2.923, 2.923, 4.207], "face": "(001)", "cells_in_the_ending": 1, "outer_planes_before_relaxing": "TiN, AlN at 2.1 Å", "on_the_relaxed_bare_face": "each element's outermost atom lies at a depth of 0.0 Å for N, 0.1 Å for Ti and 2.1 Å for Al", "note": "The lattice lengths are the unstrained crystal's, and the bare levels the strained film's.", "bare_work_function_eV": 1.63}, "fit": "8 cells of TiAlN₂(001) on 3 of ZrNi₃(10-10), with [110] along [0001], in 67.1 Å² and 168 atoms; the film is strained by +3.1% and −4.8% in the plane and +1.2% along its normal", "values": {"work_of_separation_J_per_m2": 3.51, "shortest_distance_across_A": 2.02, "contact_potential_eV": -3.27}, "standard_errors": {}, "definitions": {"work_of_separation_J_per_m2": "The energy to part the interface into two relaxed slabs, with the film still strained.", "shortest_distance_across_A": "The shortest distance between an atom of the substrate and one of the film.", "contact_potential_eV": "The film's work function less the substrate's, on the bare faces that join."}, "search": ["the learned potential PET-MAD, with D3's dispersion, relaxed 32 placings of 4 pairs of endings, and has a work of separation of 3.35 J/m² for this one", "ZrNi₃ ends, before relaxing and in one cell of its face, in Ni₂, ZrNi at 0.8 Å, ZrNi at 2.4 Å", "TiAlN₂ ends, before relaxing and in one cell of its face, in TiN, AlN at 2.1 Å", "TiAlN₂'s indices are on its ordered cell's axes, and its (001) is the (100) face of its parent rock salt"], "other_endings": ["in the same DFT with ZrNi₃ ending in ZrNi, Ni₂ at 0.8 Å, Ni₂ at 2.2 Å, ZrNi at 3.0 Å, which ranks 0.52 J/m² behind: contact potential −2.32 eV and work of separation 2.93 J/m², with a bare work function of 3.95 eV for ZrNi₃ and N–Ni nearest across (its joined cell's furthest atom, of N, moved 1.07 Å)", "in the same DFT with TiAlN₂ ending in AlN, TiN at 2.1 Å, which ranks 1.04 J/m² behind: contact potential −2.39 eV and work of separation 2.49 J/m², with a bare work function of 2.51 eV for TiAlN₂ and N–Ni nearest across (its joined cell's furthest atom, of Ni, moved 1.05 Å)"], "bonding": "shortest distance across 2.02 Å (N–Ni, the film's atom first); contacts within 1.17 times their covalent radii and 0.7 Å of both atoms' shortest: N–Ni 7.4 per nm² at 2.02–2.14 Å, Ti–Ni 20.9 per nm² at 2.22–2.73 Å, Ti–Zr 6.0 per nm² at 3.11–3.17 Å", "structure": {"cell_A": [[4.263, 0.0, 0.0], [0.0, 15.745, 0.0], [0.0, 0.0, 38.4]], "symbols": "Ni Ni Ni Zr Zr Ni Ni Ni Ni Ni Ni Zr Zr Ni Ni Ni Ni Ni Ni Zr Zr Ni Ni Ni Ni Ni Ni Zr Zr Ni Ni Ni Ni Ni Ni Zr Zr Ni Ni Ni Ni Ni Ni Zr Zr Ni Ni Ni Ni Ni Ni Zr Zr Ni Ni Ni Ni Ni Ni Zr Zr Ni Ni Ni Ni Ni Ni Zr Zr Ni Ni Ni Al N Ti N Al N Ti N Al N Ti N Al N Ti N Al N Ti N Al N Ti N Al N Ti N Al N Ti N Al N Ti N Al N Ti N Al N Ti N Al N Ti N Al N Ti N Al N Ti N Al N Ti N Al N Ti N Al N Ti N Al N Ti N Al N Ti N Al N Ti N Al N Ti N Al N Ti N Al N Ti N Al N Ti N", "substrate_atoms": 72, "positions_from_the_learned_potential_A": [[1.07, 1.23, 6.76], [1.07, 4.02, 6.76], [3.2, 0.0, 7.37], [3.2, 2.62, 7.46], [1.07, 5.25, 8.96], [1.07, 2.62, 9.09], [3.2, 1.41, 9.79], [3.2, 3.84, 9.79], [1.07, 3.85, 11.2], [1.07, 1.4, 11.2], [3.2, 2.62, 11.9], [3.2, 0.0, 12.01], [1.07, 2.62, 13.52], [1.07, 0.0, 13.62], [3.2, 3.97, 14.36], [3.2, 1.28, 14.35], [1.07, 1.27, 15.73], [1.07, 3.98, 15.73], [3.2, 5.19, 16.39], [3.2, 2.63, 16.91], [1.07, 5.18, 18.0], [1.06, 2.63, 19.26], [3.2, 1.02, 19.23], [3.2, 4.23, 19.23], [1.07, 6.48, 6.76], [1.07, 9.27, 6.76], [3.2, 5.25, 7.37], [3.2, 7.87, 7.46], [1.07, 10.5, 8.96], [1.07, 7.87, 9.09], [3.2, 6.66, 9.79], [3.2, 9.08, 9.79], [1.07, 9.1, 11.2], [1.07, 6.65, 11.2], [3.2, 7.87, 11.9], [3.2, 5.25, 12.01], [1.07, 7.87, 13.52], [1.07, 5.25, 13.62], [3.2, 9.29, 14.33], [3.2, 6.44, 14.32], [1.06, 6.45, 15.73], [1.07, 9.31, 15.76], [3.2, 10.5, 16.5], [3.2, 7.93, 16.5], [1.06, 10.5, 18.2], [1.07, 7.88, 18.15], [3.2, 6.58, 18.52], [3.2, 8.91, 19.03], [1.07, 11.72, 6.76], [1.07, 14.52, 6.76], [3.2, 10.5, 7.37], [3.2, 13.12, 7.46], [1.07, 0.0, 8.96], [1.07, 13.12, 9.09], [3.2, 11.91, 9.79], [3.2, 14.33, 9.79], [1.07, 14.34, 11.2], [1.07, 11.9, 11.2], [3.2, 13.12, 11.9], [3.2, 10.5, 12.01], [1.07, 13.12, 13.52], [1.07, 10.5, 13.62], [3.2, 14.55, 14.32], [3.2, 11.7, 14.33], [1.07, 11.69, 15.76], [1.06, 14.55, 15.73], [3.2, 0.06, 16.39], [3.2, 13.07, 16.5], [1.07, 0.07, 18.0], [1.06, 13.12, 18.15], [3.19, 12.09, 19.03], [3.2, 14.41, 18.52], [1.06, 6.56, 31.55], [3.18, 6.56, 31.64], [3.19, 6.56, 29.46], [1.06, 6.56, 29.46], [1.06, 6.56, 27.36], [3.19, 6.56, 27.36], [3.19, 6.58, 25.24], [1.06, 6.57, 25.29], [1.06, 6.6, 23.09], [3.19, 6.58, 23.18], [3.19, 6.54, 20.82], [1.06, 6.57, 21.16], [1.06, 10.5, 31.55], [3.18, 10.5, 31.64], [3.19, 10.5, 29.46], [1.06, 10.5, 29.46], [1.06, 10.5, 27.36], [3.19, 10.5, 27.36], [3.19, 10.5, 25.24], [1.06, 10.5, 25.29], [1.06, 10.5, 23.04], [3.19, 10.5, 23.14], [3.19, 10.5, 20.97], [1.06, 10.5, 21.09], [3.19, 8.53, 31.55], [1.05, 8.53, 31.64], [1.06, 8.53, 29.46], [3.19, 8.53, 29.46], [3.19, 8.53, 27.36], [1.06, 8.53, 27.36], [1.06, 8.54, 25.23], [3.19, 8.54, 25.29], [3.19, 8.53, 23.05], [1.06, 8.55, 23.16], [1.06, 8.5, 20.7], [3.19, 8.52, 21.08], [1.06, 14.44, 31.55], [3.18, 14.43, 31.64], [3.19, 14.43, 29.46], [1.06, 14.43, 29.46], [1.06, 14.44, 27.36], [3.19, 14.44, 27.36], [3.19, 14.42, 25.25], [1.06, 14.42, 25.29], [1.06, 14.4, 23.09], [3.19, 14.42, 23.18], [3.19, 14.45, 20.82], [1.06, 14.43, 21.16], [3.19, 12.47, 31.55], [1.05, 12.47, 31.64], [1.06, 12.47, 29.46], [3.19, 12.47, 29.46], [3.19, 12.47, 27.36], [1.06, 12.47, 27.36], [1.06, 12.46, 25.23], [3.19, 12.46, 25.29], [3.19, 12.47, 23.05], [1.06, 12.45, 23.17], [1.06, 12.49, 20.69], [3.19, 12.48, 21.08], [1.06, 2.63, 31.55], [3.18, 2.63, 31.64], [3.19, 2.63, 29.46], [1.06, 2.63, 29.46], [1.06, 2.63, 27.36], [3.19, 2.63, 27.36], [3.19, 2.63, 25.26], [1.06, 2.63, 25.29], [1.06, 2.63, 23.19], [3.19, 2.63, 23.22], [3.19, 2.63, 21.08], [1.06, 2.63, 21.27], [3.19, 0.66, 31.55], [1.05, 0.66, 31.64], [1.06, 0.66, 29.46], [3.19, 0.66, 29.46], [3.19, 0.66, 27.36], [1.06, 0.66, 27.36], [1.06, 0.65, 25.26], [3.19, 0.65, 25.29], [3.19, 0.63, 23.16], [1.06, 0.64, 23.2], [1.06, 0.66, 21.05], [3.19, 0.65, 21.22], [3.19, 4.6, 31.55], [1.05, 4.59, 31.64], [1.06, 4.59, 29.46], [3.19, 4.59, 29.46], [3.19, 4.59, 27.36], [1.06, 4.59, 27.36], [1.06, 4.61, 25.26], [3.19, 4.6, 25.29], [3.19, 4.62, 23.16], [1.06, 4.61, 23.2], [1.06, 4.6, 21.05], [3.19, 4.6, 21.22]], "relaxed_positions_A": [[1.07, 1.23, 6.76], [1.07, 4.02, 6.76], [3.2, 0.0, 7.37], [3.2, 2.62, 7.46], [1.07, 5.25, 8.96], [1.07, 2.62, 9.09], [3.2, 1.41, 9.79], [3.2, 3.84, 9.79], [1.07, 3.85, 11.2], [1.07, 1.4, 11.2], [3.2, 2.62, 11.9], [3.2, 0.0, 12.01], [1.07, 2.62, 13.52], [1.07, 0.0, 13.62], [3.2, 3.97, 14.37], [3.2, 1.28, 14.37], [1.06, 1.28, 15.73], [1.06, 3.97, 15.73], [3.2, 5.21, 16.4], [3.2, 2.62, 16.98], [1.06, 5.18, 17.97], [1.06, 2.63, 19.26], [3.19, 1.0, 19.26], [3.19, 4.25, 19.26], [1.07, 6.48, 6.76], [1.07, 9.27, 6.76], [3.2, 5.25, 7.37], [3.2, 7.87, 7.46], [1.07, 10.5, 8.96], [1.07, 7.87, 9.09], [3.2, 6.66, 9.79], [3.2, 9.08, 9.79], [1.07, 9.1, 11.2], [1.07, 6.65, 11.2], [3.2, 7.87, 11.9], [3.2, 5.25, 12.01], [1.07, 7.87, 13.52], [1.07, 5.25, 13.62], [3.2, 9.29, 14.33], [3.2, 6.44, 14.32], [1.06, 6.47, 15.73], [1.06, 9.31, 15.75], [3.2, 10.5, 16.49], [3.2, 7.93, 16.5], [1.06, 10.5, 18.17], [1.06, 7.88, 18.14], [3.19, 6.62, 18.56], [3.19, 8.98, 18.99], [1.07, 11.72, 6.76], [1.07, 14.52, 6.76], [3.2, 10.5, 7.37], [3.2, 13.12, 7.46], [1.07, 0.0, 8.96], [1.07, 13.12, 9.09], [3.2, 11.91, 9.79], [3.2, 14.33, 9.79], [1.07, 14.34, 11.2], [1.07, 11.9, 11.2], [3.2, 13.12, 11.9], [3.2, 10.5, 12.01], [1.07, 13.12, 13.52], [1.07, 10.5, 13.62], [3.2, 14.55, 14.32], [3.2, 11.71, 14.33], [1.06, 11.69, 15.75], [1.06, 14.53, 15.73], [3.2, 0.04, 16.4], [3.2, 13.06, 16.5], [1.06, 0.07, 17.97], [1.06, 13.11, 18.14], [3.19, 12.01, 18.99], [3.19, 14.38, 18.56], [1.06, 6.56, 31.67], [3.19, 6.56, 31.76], [3.19, 6.56, 29.58], [1.06, 6.56, 29.58], [1.06, 6.56, 27.48], [3.19, 6.56, 27.48], [3.19, 6.58, 25.33], [1.06, 6.58, 25.4], [1.06, 6.61, 23.11], [3.19, 6.59, 23.25], [3.19, 6.56, 20.77], [1.06, 6.58, 21.18], [1.06, 10.5, 31.67], [3.19, 10.5, 31.76], [3.19, 10.5, 29.58], [1.06, 10.5, 29.58], [1.06, 10.5, 27.48], [3.19, 10.5, 27.48], [3.19, 10.5, 25.32], [1.06, 10.5, 25.41], [1.06, 10.5, 23.05], [3.19, 10.5, 23.19], [3.19, 10.5, 20.97], [1.06, 10.5, 21.11], [3.19, 8.53, 31.67], [1.06, 8.53, 31.76], [1.06, 8.53, 29.58], [3.19, 8.53, 29.58], [3.19, 8.53, 27.48], [1.06, 8.53, 27.48], [1.06, 8.54, 25.31], [3.19, 8.54, 25.4], [3.19, 8.53, 23.07], [1.06, 8.55, 23.25], [1.06, 8.49, 20.62], [3.19, 8.53, 21.09], [1.06, 14.44, 31.67], [3.19, 14.43, 31.76], [3.19, 14.43, 29.58], [1.06, 14.43, 29.58], [1.06, 14.43, 27.48], [3.19, 14.43, 27.48], [3.19, 14.41, 25.33], [1.06, 14.42, 25.41], [1.06, 14.38, 23.11], [3.19, 14.41, 23.25], [3.19, 14.44, 20.77], [1.06, 14.41, 21.18], [3.19, 12.47, 31.67], [1.06, 12.47, 31.76], [1.06, 12.47, 29.58], [3.19, 12.47, 29.58], [3.19, 12.47, 27.48], [1.06, 12.47, 27.48], [1.06, 12.45, 25.31], [3.19, 12.46, 25.4], [3.19, 12.47, 23.07], [1.06, 12.44, 23.25], [1.06, 12.51, 20.62], [3.19, 12.46, 21.09], [1.06, 2.63, 31.67], [3.19, 2.63, 31.76], [3.19, 2.63, 29.58], [1.06, 2.62, 29.58], [1.06, 2.63, 27.48], [3.19, 2.63, 27.48], [3.19, 2.63, 25.34], [1.06, 2.63, 25.38], [1.06, 2.63, 23.23], [3.19, 2.63, 23.28], [3.19, 2.63, 21.06], [1.06, 2.63, 21.31], [3.19, 0.66, 31.67], [1.06, 0.66, 31.76], [1.06, 0.66, 29.58], [3.19, 0.66, 29.58], [3.19, 0.66, 27.48], [1.06, 0.66, 27.48], [1.06, 0.64, 25.33], [3.19, 0.65, 25.38], [3.19, 0.62, 23.19], [1.06, 0.63, 23.26], [1.06, 0.66, 21.03], [3.19, 0.64, 21.24], [3.19, 4.6, 31.67], [1.06, 4.59, 31.76], [1.06, 4.59, 29.58], [3.19, 4.59, 29.58], [3.19, 4.59, 27.48], [1.06, 4.59, 27.48], [1.06, 4.61, 25.33], [3.19, 4.6, 25.38], [3.19, 4.63, 23.19], [1.06, 4.62, 23.26], [1.06, 4.59, 21.03], [3.19, 4.61, 21.24]], "largest_force_eV_per_A": 0.035}, "run_times": ["structure search with the learned potential PET-MAD and D3 (168 atoms): 351 s on 16 vCPUs (AMD EPYC).", "r²SCAN+rVV10 relaxation of a slab in our DFT code, 7 runs (72 to 168 atoms): 84 to 841 s each on 16 vCPUs (AMD EPYC, Intel Xeon).", "r²SCAN+rVV10 single point of a slab in our DFT code, 7 runs (72 to 168 atoms): 82 to 407 s each on 16 vCPUs (AMD EPYC, Intel Xeon)."]}